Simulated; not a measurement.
{"formula": "K2NaNpCl6", "space_group": "P2_1/c", "property": "Bader charges", "method": {"name": "r²SCAN+U (U = 1 eV on Np), with Bader's analysis of the density", "program": "our DFT code", "known_error": "In our tests on over 100 crystals, our DFT code's and VASP's mean charges of an element differed by 0.01 e in the median, and by about 0.3 e at most, in perchlorates, where our DFT code's match a calculation with all the electrons."}, "notes": ["A Bader charge is not an oxidation state: in a salt it's usually smaller, and in an alloy it also counts how the atoms share the space.", "Our own script averages the atoms' charges, and gives any maximum of the density on a bond between two like atoms of a non-metal or metalloid to those atoms.", "The values leave out spin–orbit coupling.", "The remaining notes are on the crystal's structure and ground state.", "The ground state's moments on neptunium are the spins alone, without the orbital moments that spin–orbit coupling brings. The real moments on neptunium, and their order, may be quite different, or they may vanish.", "With spin–orbit coupling a gap in r²SCAN+U is usually too narrow, so it needn't be nearer the real one than the gap without.", "r²SCAN+U can choose the wrong magnetic order, or give one to a crystal that really has none."], "caution": "The crystal's structure or ground state is in some doubt; see the notes after the results.", "structure": {"cell": {"a": 7.251, "b": 7.751, "c": 12.672, "beta": 124.09}, "sites": [["K", "4e", 0.2225, 0.076, 0.7499], ["Na", "2a", 0, 0, 0], ["Np", "2d", 0.5, 0, 0.5], ["Cl", "4e", 0.137, 0.1951, 0.4416], ["Cl", "4e", 0.2562, 0.701, 0.4441], ["Cl", "4e", 0.3639, 0.0399, 0.2508]], "relaxed_in": "r²SCAN+U (U = 1 eV on Np)", "starting_structure": "a calculated one from the Alexandria database"}, "values": {"mean_charges_e": {"K": 0.88, "Na": 0.89, "Np": 2.1, "Cl": -0.79}, "mean_basin_volumes_Å3": {"K": 22.1, "Na": 9.3, "Np": 20.9, "Cl": 36.5}}, "ground_state": {"method": "r²SCAN+U", "program": "our DFT code", "energy_above_hull_meV_per_atom": 29, "magnetic_order": "ferromagnetic", "kind_of_order_is_decided_in_this_method": false}, "notes_on_the_results": {"notes": ["The remaining notes are on the crystal's structure and ground state.", "The magnetic order is undecided, since the lowest states are too close to rank with confidence. The spins lie 7.3 Å or more apart and hardly couple, so they would be paramagnetic at all but the lowest temperatures."]}, "run_times": {"this_property": ["Our DFT code, r²SCAN+U single point with Bader charges (20 atoms, 72 k-points, spin-polarised): 82 s on 16 vCPUs (Intel Xeon)."]}}